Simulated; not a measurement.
{"formula": "SrPd3Rh4O12", "space_group": "Im-3", "property": "relaxed structure and formation energy", "method": {"name": "r²SCAN", "program": "dft", "known_error": "On oxides and halides in our tests, it missed measured formation enthalpies by 0.07 eV per atom and volumes by 1% on average. Its competing phases and elements may have used any of our builds. Put on one zero, their energies agreed within 0.13 meV per atom in nine of ten, but about one magnetic run in fifty ended in another state."}, "notes": ["A learned potential took the relaxation's first steps, and DFT finished it. No distortion of lower symmetry was looked for, except any that an order of spins or orbitals brings, so the crystal may be unstable against one.", "The hull is built from a list of measured and predicted phases of these elements, in the same method. Most of those were relaxed by a learned potential and then loosely by DFT, which in a few left the potential's cell as it was.", "In our tests the cohesive energies of 22 transition metals missed by 0.4 eV per atom on average, and a compound carries its elements' errors in proportion.", "The states at the Fermi level are averaged over about 0.1 eV.", "The formation energy is relative to fcc Sr (ferromagnetic in r²SCAN, unlike the real metal; the moments lower that metal by about 8 meV per Sr atom), fcc Pd (ferromagnetic in r²SCAN, unlike the real metal; the moments lower that metal by about 10 meV per Pd atom), fcc Rh and O₂ molecules.", "Our list of phases has no other structure of this formula, so none was compared.", "Without a U, r²SCAN can turn an insulating oxide or halide with moments into a metal.", "r²SCAN can give a metal moments that are too large, or that the real one lacks, and can choose the wrong order."], "structure": {"cell": {"a": 7.553}, "sites": [["Sr", "2a", 0, 0, 0], ["Pd", "6b", 0, 0.5, 0.5], ["Rh", "8c", 0.25, 0.25, 0.25], ["O", "24g", 0, 0.1776, 0.3059]], "relaxed_in": "r²SCAN", "before_relaxation": {"source": "a calculated one from the Alexandria database", "space_group": "Im-3", "cell": {"a": 7.663}, "sites": [["Sr", "2a", 0, 0, 0], ["Pd", "6b", 0, 0.5, 0.5], ["Rh", "8c", 0.25, 0.25, 0.25], ["O", "24g", 0, 0.1761, 0.3053]]}}, "values": {"formation_energy_eV_per_atom": -1.048, "energy_above_hull_meV_per_atom": 50, "cohesive_energy_eV_per_atom": 4.54, "band_gap_eV": 0.0, "states_at_fermi_level_per_eV_per_atom": 0.56, "unenhanced_sommerfeld_coefficient_mJ_per_K2_per_mol_of_atoms": 1.33, "density_g_per_cm3": 7.79, "volume_Å3_per_atom": 10.77, "magnetic_order": "ferromagnetic", "kind_of_order_is_decided_in_this_method": true, "net_moment_μB_per_formula_unit": 2.07, "dimensions_of_bonding": 3, "is_polar": false, "nearest_neighbours_Å": {"Pd–O": 1.99, "Rh–O": 2.01, "Sr–O": 2.67}, "neighbours": {"Sr": "12 O at 2.67 Å [SrO₁₂ icosahedron]", "Pd": "8 O (4 at 1.99 and 4 at 2.84 Å) [PdO₄ square, angles 85 to 95°; 4 more O at 3.36 Å]", "Rh": "6 O at 2.01 Å [RhO₆ octahedron]", "O": "2 Pd at 1.99 and 2.84 Å, 2 Rh at 2.01 Å and 1 Sr at 2.67 Å"}, "shortest_distances_of_other_pairs_Å": {"Sr–Rh": 3.27, "Pd–Rh": 3.27, "Sr–Pd": 3.78, "Pd–Pd": 3.78, "Rh–Rh": 3.78}, "lowest_mixture_of_other_formulas": [{"formula": "RhO2", "space_group": "P4_2/mnm", "share_of_atoms": 0.6, "formation_energy_eV_per_atom": -0.956, "structure_is_from": "the Materials Project"}, {"formula": "SrPd3O4", "space_group": "Pm-3n", "share_of_atoms": 0.4, "formation_energy_eV_per_atom": -1.309, "structure_is_from": "the Materials Project"}], "energy_above_that_mixture_meV_per_atom": 50}, "notes_on_the_results": {"notes": ["Through its 12 O, Sr shares faces with 8 Rh, edges with 6 Pd, and corners with 12 Pd. Through its 8 O, Pd shares edges with 2 Sr, 4 Pd and 8 Rh, and corners with 4 Sr. Through its 6 O, Rh shares faces with 2 Sr, edges with 6 Pd, and corners with 6 Rh (Rh–O–Rh 140°)."]}, "run_times": {"relaxation_and_ground_state": ["The learned potential PET-MAD, first guess at the structure, which DFT may not use (20 atoms): 13 s on 4 vCPUs (Intel Xeon).", "r²SCAN single point, 13 runs (20 atoms): from 9 s (5×5×5 k-mesh, light settings) to 32 s (8×8×8 k-mesh) on 4 vCPUs, summing to 4.7 min.", "r²SCAN single point, 9 runs (spin-polarised): from 7 s (20 atoms, 5×5×5 k-mesh, light settings) to 55 s (40 atoms, 54 k-points, light settings) on 16 vCPUs, summing to 3.0 min.", "r²SCAN relaxation (20 atoms, 6×6×6 k-mesh, spin-polarised, 5 steps): 20 s on 16 vCPUs (Intel Xeon).", "r²SCAN single point with band energies (20 atoms, 8×8×8 k-mesh, bands at 57 k-points, spin-polarised): 27 s on 16 vCPUs (Intel Xeon).", "Together these used 80 vCPU-minutes."]}}